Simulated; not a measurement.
{"series": "Oxygen vacancies in amorphous In₂O₃", "what_changes": "the site, named by the metals about the O that was taken out", "about": "These values are gathered from the members' own records, and the series may have further members that aren't given here. A pair of members is compared in the methods that have both. The methods disagree on it if two put it in opposite orders, each by more than any stated margin, and it's otherwise too close to tell if one is within that margin. Signs are counted likewise. A percentage is null where the mean size is within the margin. Agreement between methods doesn't show that they're right.", "quantities": [{"quantity": "the level (+2/0) from the conduction edge, in eV", "methods_and_checks": ["Plane-wave PAW DFT, in periodic amorphous cells of about 72 metal atoms that a learned potential quenched and r²SCAN relaxed. r²SCAN found the structures, and the hybrids are single points there. DD-PBE0 has 1/ε∞ of exact exchange, and HISS is a double range-separated hybrid. \"HSE06, relaxed\" is no single point, but has each structure converged again in HSE06. At each charge DFT relaxed starting structures about the site, and for a full shell that stayed there a learned potential proposed more. The lowest form at the site was taken, which needn't be the lowest in the cell. Where hops were searched, it then settled, step by step, into any lower minimum that it reaches with its electrons kept, either over less than 0.2 eV or, if that minimum is no hop away, by a way no higher than its lowest hop. Values are for the settled form unless they say otherwise. A vacancy lies at that O site of the perfect film which is left over when all O are matched to those by the least movement, so it can move while trapped electrons stay on some of the same metals. An ionised one often settles at another site, and its main level then includes that move. Annealing, which wasn't done, would let an ionised one find lower sites and the glass close up further about it, and so raise its levels. A formation energy has the Fermi level at the conduction edge, counts O from ½O₂ and H from ½H₂ at rest, and has Kumagai and Oba's correction for a charge's images. A level (q/q′) is the Fermi level at which those charges tie. Levels are counted from the same method's conduction edge in the perfect cell, with its atoms at rest, so a negative one is in the gap and a positive one in the band. A site that has no such form, as one that traps nothing, has no value. From each method's conduction edge, 29 levels lay on average 0.57 eV higher in r²SCAN than in the RPA with G₀W₀'s edge, and 0.40 higher in HSE06 (19 and 14% of G₀W₀'s gap). DD-PBE0's and HISS's differed from the RPA's by 2 and 5% of it (root mean squares), though their gaps are 17% wider. In a larger sample r²SCAN's offset from the RPA was about 60% greater in Ga₂O₃ than in In-rich films, and HSE06's 35% (from seven and eight levels), so both probably understate a fall in levels with Ga. Shallow forms may ionise in a larger cell, and are commonest in films with little Ga. We found no measured thermodynamic level or formation energy of this defect in an amorphous film, so those and their trends with composition are unchecked. In crystalline ZnO, each method makes the vacancy deep, with no stable +1 charge, as is observed. Its filled level's depth there was 32% (1.0 eV) less than its absorption peak's energy in HSE06, which misses our bar of 0.8 eV, and 9 to 11% less in DD-PBE0 and HISS. With no bar set, 53 neutral vacancies' filled levels in amorphous InGaZnO₄ were compared with the mean optical depths of states in two sorts of transistor, which were put down to vacancies only by comparison with DFT. On average HSE06's were 17 and 31% too shallow, DD-PBE0's 36 and 13% too deep, and HISS's within 15%. HSE06's gap of amorphous InGaZnO₄ is 21% under measured ones, and DD-PBE0's and HISS's are 8 to 9% over."], "members": [{"member": "cell 1, site 115 (In3)", "note": "Its defect led to a lower form of the cell.", "r²SCAN": 0.09, "HSE06": 0.0, "DD-PBE0": -0.28, "HISS": -0.25, "HSE06, relaxed": -0.02}, {"member": "cell 1, site 159 (In3)", "note": "Its trapped form is shallow in r²SCAN.", "r²SCAN": 0.73, "HSE06": 0.66, "DD-PBE0": 0.38, "HISS": 0.41}, {"member": "cell 1, site 163 (In4)", "note": "It traps nothing in r²SCAN."}, {"member": "cell 1, site 90 (In3)", "note": "It traps nothing in r²SCAN."}, {"member": "cell 2, site 110 (In3)", "r²SCAN": 0.44, "HSE06": 0.27, "DD-PBE0": -0.01, "HISS": -0.13, "HSE06, relaxed": 0.26}, {"member": "cell 2, site 152 (In4)", "note": "Its trapped form is shallow in r²SCAN.", "HSE06": 0.39, "DD-PBE0": 0.12, "HISS": 0.09, "HSE06, relaxed": 0.36}, {"member": "cell 2, site 161 (In4)", "note": "Its trapped form is shallow in r²SCAN.", "r²SCAN": 0.38, "HSE06": 0.22, "DD-PBE0": -0.05, "HISS": -0.1, "HSE06, relaxed": 0.18}, {"member": "cell 2, site 78 (In3)", "note": "Its trapped form is shallow in r²SCAN.", "r²SCAN": 0.68, "DD-PBE0": 0.27, "HISS": 0.24, "HSE06, relaxed": 0.51}, {"member": "cell 3, site 100 (In3)", "note": "Its trapped form is shallow in r²SCAN.", "HSE06": 0.43, "DD-PBE0": 0.16, "HISS": 0.12, "HSE06, relaxed": 0.4}, {"member": "cell 3, site 153 (In4)", "note": "It traps nothing in r²SCAN."}, {"member": "cell 3, site 165 (In3)", "note": "Its trapped form is shallow in r²SCAN.", "r²SCAN": 0.58, "DD-PBE0": 0.28, "HISS": 0.39}, {"member": "cell 3, site 75 (In4)", "note": "Its trapped form is shallow in r²SCAN.", "r²SCAN": 0.77, "HSE06": 0.72, "DD-PBE0": 0.46, "HISS": 0.5, "HSE06, relaxed": 0.69}, {"member": "cell 4, site 104 (In4)", "note": "Its trapped form is shallow in r²SCAN.", "r²SCAN": 0.58, "HSE06": 0.51, "DD-PBE0": 0.24, "HISS": 0.32, "HSE06, relaxed": 0.47}, {"member": "cell 4, site 116 (In4)", "r²SCAN": 0.36, "HSE06": 0.25, "DD-PBE0": -0.03, "HISS": -0.09}, {"member": "cell 4, site 143 (In3)", "note": "It traps nothing in r²SCAN."}, {"member": "cell 4, site 148 (In4)", "r²SCAN": 1.2, "HSE06": 1.08, "DD-PBE0": 0.8, "HISS": 0.81, "HSE06, relaxed": 1.06}, {"member": "cell 5, site 125 (In4)", "note": "Its trapped form is shallow in r²SCAN.", "r²SCAN": 0.82, "HSE06": 0.79, "DD-PBE0": 0.52, "HSE06, relaxed": 0.72}, {"member": "cell 5, site 128 (In4)", "note": "It traps nothing in r²SCAN."}, {"member": "cell 5, site 153 (In4)", "note": "It traps nothing in r²SCAN."}, {"member": "cell 5, site 174 (In3)", "note": "It traps nothing in r²SCAN."}, {"member": "cell 6, site 127 (In3)", "r²SCAN": 0.37, "HSE06": 0.27, "DD-PBE0": -0.01, "HISS": -0.06}, {"member": "cell 6, site 162 (In4)", "note": "Its trapped form is shallow in r²SCAN.", "r²SCAN": 1.0, "HSE06": 0.87, "DD-PBE0": 0.6, "HISS": 0.59}, {"member": "cell 6, site 176 (In4)", "note": "Its trapped form is shallow in r²SCAN.", "r²SCAN": 1.03, "HSE06": 0.95, "DD-PBE0": 0.68, "HISS": 0.71}, {"member": "cell 6, site 78 (In4)", "r²SCAN": 0.63, "HSE06": 0.52, "DD-PBE0": 0.24, "HISS": 0.22, "HSE06, relaxed": 0.49}, {"member": "cell 7, site 129 (In4)", "note": "Its trapped form is shallow in r²SCAN.", "r²SCAN": 1.0, "HSE06": 0.83, "HSE06, relaxed": 0.78}, {"member": "cell 7, site 157 (In3)", "note": "Its trapped form is shallow in r²SCAN.", "r²SCAN": 1.5, "HSE06": 1.33, "DD-PBE0": 1.06, "HISS": 1.11, "HSE06, relaxed": 1.28}, {"member": "cell 7, site 78 (In4)", "note": "Its trapped form is shallow in r²SCAN.", "r²SCAN": 0.72, "HSE06": 0.63, "DD-PBE0": 0.35, "HISS": 0.39, "HSE06, relaxed": 0.59}, {"member": "cell 7, site 91 (In4)", "note": "Its trapped form is shallow in r²SCAN.", "r²SCAN": 0.47, "HSE06": 0.35, "DD-PBE0": 0.07, "HISS": 0.09, "HSE06, relaxed": 0.31}]}, {"quantity": "the level (+2/0) from the conduction edge once each charge has made the most downhill of its lowest few hops, if any, in eV", "methods_and_checks": ["Plane-wave PAW DFT, in periodic amorphous cells of about 72 metal atoms that a learned potential quenched and r²SCAN relaxed. r²SCAN found the structures, and the hybrids are single points there. DD-PBE0 has 1/ε∞ of exact exchange, and HISS is a double range-separated hybrid. \"HSE06, relaxed\" is no single point, but has each structure converged again in HSE06. At each charge DFT relaxed starting structures about the site, and for a full shell that stayed there a learned potential proposed more. The lowest form at the site was taken, which needn't be the lowest in the cell. Where hops were searched, it then settled, step by step, into any lower minimum that it reaches with its electrons kept, either over less than 0.2 eV or, if that minimum is no hop away, by a way no higher than its lowest hop. Values are for the settled form unless they say otherwise. A vacancy lies at that O site of the perfect film which is left over when all O are matched to those by the least movement, so it can move while trapped electrons stay on some of the same metals. An ionised one often settles at another site, and its main level then includes that move. Annealing, which wasn't done, would let an ionised one find lower sites and the glass close up further about it, and so raise its levels. A formation energy has the Fermi level at the conduction edge, counts O from ½O₂ and H from ½H₂ at rest, and has Kumagai and Oba's correction for a charge's images. A level (q/q′) is the Fermi level at which those charges tie. Levels are counted from the same method's conduction edge in the perfect cell, with its atoms at rest, so a negative one is in the gap and a positive one in the band. A site that has no such form, as one that traps nothing, has no value. From each method's conduction edge, 29 levels lay on average 0.57 eV higher in r²SCAN than in the RPA with G₀W₀'s edge, and 0.40 higher in HSE06 (19 and 14% of G₀W₀'s gap). DD-PBE0's and HISS's differed from the RPA's by 2 and 5% of it (root mean squares), though their gaps are 17% wider. In a larger sample r²SCAN's offset from the RPA was about 60% greater in Ga₂O₃ than in In-rich films, and HSE06's 35% (from seven and eight levels), so both probably understate a fall in levels with Ga. Shallow forms may ionise in a larger cell, and are commonest in films with little Ga. We found no measured thermodynamic level or formation energy of this defect in an amorphous film, so those and their trends with composition are unchecked. In crystalline ZnO, each method makes the vacancy deep, with no stable +1 charge, as is observed. Its filled level's depth there was 32% (1.0 eV) less than its absorption peak's energy in HSE06, which misses our bar of 0.8 eV, and 9 to 11% less in DD-PBE0 and HISS. With no bar set, 53 neutral vacancies' filled levels in amorphous InGaZnO₄ were compared with the mean optical depths of states in two sorts of transistor, which were put down to vacancies only by comparison with DFT. On average HSE06's were 17 and 31% too shallow, DD-PBE0's 36 and 13% too deep, and HISS's within 15%. HSE06's gap of amorphous InGaZnO₄ is 21% under measured ones, and DD-PBE0's and HISS's are 8 to 9% over."], "members": [{"member": "cell 1, site 115 (In3)", "note": "Its defect led to a lower form of the cell.", "r²SCAN": 1.02, "HSE06": 0.87, "DD-PBE0": 0.59, "HISS": 0.5, "HSE06, relaxed": 0.85}, {"member": "cell 1, site 159 (In3)", "note": "Its trapped form is shallow in r²SCAN.", "r²SCAN": 0.84, "HSE06": 0.77, "DD-PBE0": 0.5, "HISS": 0.53}, {"member": "cell 2, site 110 (In3)", "r²SCAN": 0.78, "HSE06": 0.7, "DD-PBE0": 0.42, "HISS": 0.44, "HSE06, relaxed": 0.69}, {"member": "cell 2, site 152 (In4)", "note": "Its trapped form is shallow in r²SCAN.", "r²SCAN": 0.59, "HSE06": 0.46, "DD-PBE0": 0.18, "HISS": 0.16, "HSE06, relaxed": 0.43}, {"member": "cell 2, site 161 (In4)", "note": "Its trapped form is shallow in r²SCAN.", "r²SCAN": 0.6, "HSE06": 0.47, "DD-PBE0": 0.19, "HISS": 0.19, "HSE06, relaxed": 0.44}, {"member": "cell 2, site 78 (In3)", "note": "Its trapped form is shallow in r²SCAN.", "r²SCAN": 0.84, "HSE06": 0.71, "DD-PBE0": 0.44, "HISS": 0.42, "HSE06, relaxed": 0.68}, {"member": "cell 3, site 100 (In3)", "note": "Its trapped form is shallow in r²SCAN.", "r²SCAN": 1.0, "HSE06": 0.81, "HISS": 0.48, "HSE06, relaxed": 0.79}, {"member": "cell 3, site 165 (In3)", "note": "Its trapped form is shallow in r²SCAN.", "r²SCAN": 0.58, "DD-PBE0": 0.28, "HISS": 0.39}, {"member": "cell 3, site 75 (In4)", "note": "Its trapped form is shallow in r²SCAN.", "r²SCAN": 0.77, "HSE06": 0.72, "DD-PBE0": 0.46, "HISS": 0.5, "HSE06, relaxed": 0.69}, {"member": "cell 4, site 104 (In4)", "note": "Its trapped form is shallow in r²SCAN.", "r²SCAN": 0.8, "HSE06": 0.69, "DD-PBE0": 0.42, "HISS": 0.48, "HSE06, relaxed": 0.64}, {"member": "cell 4, site 116 (In4)", "r²SCAN": 1.2, "HSE06": 1.07, "DD-PBE0": 0.79, "HISS": 0.76}, {"member": "cell 4, site 148 (In4)", "r²SCAN": 1.2, "HSE06": 1.08, "DD-PBE0": 0.8, "HISS": 0.81, "HSE06, relaxed": 1.06}, {"member": "cell 5, site 125 (In4)", "note": "Its trapped form is shallow in r²SCAN.", "r²SCAN": 0.82, "HSE06": 0.79, "DD-PBE0": 0.52, "HSE06, relaxed": 0.72}, {"member": "cell 6, site 127 (In3)", "r²SCAN": 0.67, "HSE06": 0.52, "DD-PBE0": 0.25, "HISS": 0.15}, {"member": "cell 6, site 162 (In4)", "note": "Its trapped form is shallow in r²SCAN.", "r²SCAN": 1.0, "HSE06": 0.87, "DD-PBE0": 0.6, "HISS": 0.59}, {"member": "cell 6, site 176 (In4)", "note": "Its trapped form is shallow in r²SCAN.", "r²SCAN": 1.03, "HSE06": 0.95, "DD-PBE0": 0.68, "HISS": 0.71}, {"member": "cell 6, site 78 (In4)", "r²SCAN": 1.06, "HSE06": 0.89, "HISS": 0.58, "HSE06, relaxed": 0.87}, {"member": "cell 7, site 129 (In4)", "note": "Its trapped form is shallow in r²SCAN.", "r²SCAN": 1.0, "HSE06": 0.83, "HSE06, relaxed": 0.78}, {"member": "cell 7, site 157 (In3)", "note": "Its trapped form is shallow in r²SCAN.", "r²SCAN": 1.5, "HSE06": 1.33, "DD-PBE0": 1.06, "HISS": 1.11, "HSE06, relaxed": 1.28}, {"member": "cell 7, site 78 (In4)", "note": "Its trapped form is shallow in r²SCAN.", "r²SCAN": 1.02, "HSE06": 1.04, "DD-PBE0": 0.76, "HISS": 0.94, "HSE06, relaxed": 1.01}, {"member": "cell 7, site 91 (In4)", "note": "Its trapped form is shallow in r²SCAN.", "r²SCAN": 0.79, "HSE06": 0.71, "DD-PBE0": 0.43, "HISS": 0.5, "HSE06, relaxed": 0.65}]}, {"quantity": "the level (+2/0) from the conduction edge with both charges at the chosen site, before any settling elsewhere, in eV", "methods_and_checks": ["Plane-wave PAW DFT, in periodic amorphous cells of about 72 metal atoms that a learned potential quenched and r²SCAN relaxed. r²SCAN found the structures, and the hybrids are single points there. DD-PBE0 has 1/ε∞ of exact exchange, and HISS is a double range-separated hybrid. \"HSE06, relaxed\" is no single point, but has each structure converged again in HSE06. At each charge DFT relaxed starting structures about the site, and for a full shell that stayed there a learned potential proposed more. The lowest form at the site was taken, which needn't be the lowest in the cell. Where hops were searched, it then settled, step by step, into any lower minimum that it reaches with its electrons kept, either over less than 0.2 eV or, if that minimum is no hop away, by a way no higher than its lowest hop. Values are for the settled form unless they say otherwise. A vacancy lies at that O site of the perfect film which is left over when all O are matched to those by the least movement, so it can move while trapped electrons stay on some of the same metals. An ionised one often settles at another site, and its main level then includes that move. Annealing, which wasn't done, would let an ionised one find lower sites and the glass close up further about it, and so raise its levels. A formation energy has the Fermi level at the conduction edge, counts O from ½O₂ and H from ½H₂ at rest, and has Kumagai and Oba's correction for a charge's images. A level (q/q′) is the Fermi level at which those charges tie. Levels are counted from the same method's conduction edge in the perfect cell, with its atoms at rest, so a negative one is in the gap and a positive one in the band. A site that has no such form, as one that traps nothing, has no value. From each method's conduction edge, 29 levels lay on average 0.57 eV higher in r²SCAN than in the RPA with G₀W₀'s edge, and 0.40 higher in HSE06 (19 and 14% of G₀W₀'s gap). DD-PBE0's and HISS's differed from the RPA's by 2 and 5% of it (root mean squares), though their gaps are 17% wider. In a larger sample r²SCAN's offset from the RPA was about 60% greater in Ga₂O₃ than in In-rich films, and HSE06's 35% (from seven and eight levels), so both probably understate a fall in levels with Ga. Shallow forms may ionise in a larger cell, and are commonest in films with little Ga. We found no measured thermodynamic level or formation energy of this defect in an amorphous film, so those and their trends with composition are unchecked. In crystalline ZnO, each method makes the vacancy deep, with no stable +1 charge, as is observed. Its filled level's depth there was 32% (1.0 eV) less than its absorption peak's energy in HSE06, which misses our bar of 0.8 eV, and 9 to 11% less in DD-PBE0 and HISS. With no bar set, 53 neutral vacancies' filled levels in amorphous InGaZnO₄ were compared with the mean optical depths of states in two sorts of transistor, which were put down to vacancies only by comparison with DFT. On average HSE06's were 17 and 31% too shallow, DD-PBE0's 36 and 13% too deep, and HISS's within 15%. HSE06's gap of amorphous InGaZnO₄ is 21% under measured ones, and DD-PBE0's and HISS's are 8 to 9% over."], "members": [{"member": "cell 1, site 115 (In3)", "note": "Its defect led to a lower form of the cell.", "r²SCAN": 0.09, "HSE06": 0.0, "DD-PBE0": -0.28, "HISS": -0.25, "HSE06, relaxed": -0.02}, {"member": "cell 1, site 159 (In3)", "note": "Its trapped form is shallow in r²SCAN.", "r²SCAN": 0.59, "HSE06": 0.57, "DD-PBE0": 0.29, "HISS": 0.31}, {"member": "cell 2, site 110 (In3)", "r²SCAN": 0.44, "HSE06": 0.27, "DD-PBE0": -0.01, "HISS": -0.13, "HSE06, relaxed": 0.26}, {"member": "cell 2, site 152 (In4)", "note": "Its trapped form is shallow in r²SCAN.", "HSE06": 0.39, "DD-PBE0": 0.12, "HISS": 0.09, "HSE06, relaxed": 0.36}, {"member": "cell 2, site 161 (In4)", "note": "Its trapped form is shallow in r²SCAN.", "r²SCAN": 0.38, "HSE06": 0.22, "DD-PBE0": -0.05, "HISS": -0.1, "HSE06, relaxed": 0.18}, {"member": "cell 2, site 78 (In3)", "note": "Its trapped form is shallow in r²SCAN.", "r²SCAN": 0.68, "DD-PBE0": 0.27, "HISS": 0.24, "HSE06, relaxed": 0.51}, {"member": "cell 3, site 100 (In3)", "note": "Its trapped form is shallow in r²SCAN.", "HSE06": 0.43, "DD-PBE0": 0.16, "HISS": 0.12, "HSE06, relaxed": 0.4}, {"member": "cell 3, site 165 (In3)", "note": "Its trapped form is shallow in r²SCAN.", "r²SCAN": 0.58, "DD-PBE0": 0.28, "HISS": 0.39}, {"member": "cell 3, site 75 (In4)", "note": "Its trapped form is shallow in r²SCAN.", "r²SCAN": 0.7, "HSE06": 0.65, "DD-PBE0": 0.38, "HISS": 0.43, "HSE06, relaxed": 0.67}, {"member": "cell 4, site 104 (In4)", "note": "Its trapped form is shallow in r²SCAN.", "r²SCAN": 0.58, "HSE06": 0.51, "DD-PBE0": 0.24, "HISS": 0.32, "HSE06, relaxed": 0.47}, {"member": "cell 4, site 116 (In4)", "r²SCAN": 0.36, "HSE06": 0.25, "DD-PBE0": -0.03, "HISS": -0.09}, {"member": "cell 4, site 148 (In4)", "r²SCAN": 0.26, "HSE06": 0.13, "DD-PBE0": -0.15, "HISS": -0.18, "HSE06, relaxed": 0.09}, {"member": "cell 5, site 125 (In4)", "note": "Its trapped form is shallow in r²SCAN.", "r²SCAN": 0.58, "HSE06": 0.5, "DD-PBE0": 0.23, "HISS": 0.26, "HSE06, relaxed": 0.44}, {"member": "cell 6, site 127 (In3)", "r²SCAN": 0.37, "HSE06": 0.27, "DD-PBE0": -0.01, "HISS": -0.06}, {"member": "cell 6, site 176 (In4)", "note": "Its trapped form is shallow in r²SCAN.", "r²SCAN": 1.03, "HSE06": 0.95, "DD-PBE0": 0.68, "HISS": 0.71}, {"member": "cell 6, site 78 (In4)", "r²SCAN": 0.36, "HSE06": 0.23, "DD-PBE0": -0.05, "HISS": -0.1, "HSE06, relaxed": 0.2}, {"member": "cell 7, site 129 (In4)", "note": "Its trapped form is shallow in r²SCAN.", "r²SCAN": 0.43, "HSE06": 0.3, "DD-PBE0": 0.02, "HISS": -0.01, "HSE06, relaxed": 0.27}, {"member": "cell 7, site 157 (In3)", "note": "Its trapped form is shallow in r²SCAN.", "r²SCAN": 1.5, "HSE06": 1.33, "DD-PBE0": 1.06, "HISS": 1.11, "HSE06, relaxed": 1.28}, {"member": "cell 7, site 78 (In4)", "note": "Its trapped form is shallow in r²SCAN.", "r²SCAN": 0.72, "HSE06": 0.63, "DD-PBE0": 0.35, "HISS": 0.39, "HSE06, relaxed": 0.59}, {"member": "cell 7, site 91 (In4)", "note": "Its trapped form is shallow in r²SCAN.", "r²SCAN": 0.47, "HSE06": 0.35, "DD-PBE0": 0.07, "HISS": 0.09, "HSE06, relaxed": 0.31}]}, {"quantity": "the formation energy at charge +2, in eV", "methods_and_checks": ["Plane-wave PAW DFT, in periodic amorphous cells of about 72 metal atoms that a learned potential quenched and r²SCAN relaxed. r²SCAN found the structures, and the hybrids are single points there. DD-PBE0 has 1/ε∞ of exact exchange, and HISS is a double range-separated hybrid. \"HSE06, relaxed\" is no single point, but has each structure converged again in HSE06. At each charge DFT relaxed starting structures about the site, and for a full shell that stayed there a learned potential proposed more. The lowest form at the site was taken, which needn't be the lowest in the cell. Where hops were searched, it then settled, step by step, into any lower minimum that it reaches with its electrons kept, either over less than 0.2 eV or, if that minimum is no hop away, by a way no higher than its lowest hop. Values are for the settled form unless they say otherwise. A vacancy lies at that O site of the perfect film which is left over when all O are matched to those by the least movement, so it can move while trapped electrons stay on some of the same metals. An ionised one often settles at another site, and its main level then includes that move. Annealing, which wasn't done, would let an ionised one find lower sites and the glass close up further about it, and so raise its levels. A formation energy has the Fermi level at the conduction edge, counts O from ½O₂ and H from ½H₂ at rest, and has Kumagai and Oba's correction for a charge's images. A level (q/q′) is the Fermi level at which those charges tie. Levels are counted from the same method's conduction edge in the perfect cell, with its atoms at rest, so a negative one is in the gap and a positive one in the band. A site that has no such form, as one that traps nothing, has no value. From each method's conduction edge, 29 levels lay on average 0.57 eV higher in r²SCAN than in the RPA with G₀W₀'s edge, and 0.40 higher in HSE06 (19 and 14% of G₀W₀'s gap). DD-PBE0's and HISS's differed from the RPA's by 2 and 5% of it (root mean squares), though their gaps are 17% wider. In a larger sample r²SCAN's offset from the RPA was about 60% greater in Ga₂O₃ than in In-rich films, and HSE06's 35% (from seven and eight levels), so both probably understate a fall in levels with Ga. Shallow forms may ionise in a larger cell, and are commonest in films with little Ga. We found no measured thermodynamic level or formation energy of this defect in an amorphous film, so those and their trends with composition are unchecked. In crystalline ZnO, each method makes the vacancy deep, with no stable +1 charge, as is observed. Its filled level's depth there was 32% (1.0 eV) less than its absorption peak's energy in HSE06, which misses our bar of 0.8 eV, and 9 to 11% less in DD-PBE0 and HISS. With no bar set, 53 neutral vacancies' filled levels in amorphous InGaZnO₄ were compared with the mean optical depths of states in two sorts of transistor, which were put down to vacancies only by comparison with DFT. On average HSE06's were 17 and 31% too shallow, DD-PBE0's 36 and 13% too deep, and HISS's within 15%. HSE06's gap of amorphous InGaZnO₄ is 21% under measured ones, and DD-PBE0's and HISS's are 8 to 9% over."], "members": [{"member": "cell 1, site 115 (In3)", "note": "Its defect led to a lower form of the cell.", "r²SCAN": 3.16, "HSE06": 3.09, "DD-PBE0": 3.66, "HISS": 3.97, "HSE06, relaxed": 3.15}, {"member": "cell 1, site 159 (In3)", "note": "Its own metals are In4.", "HSE06": 1.77, "DD-PBE0": 2.33, "HISS": 2.79, "HSE06, relaxed": 1.85}, {"member": "cell 1, site 163 (In4)", "note": "Its own metals are In3.", "r²SCAN": 1.23, "HSE06": 1.24, "DD-PBE0": 1.79, "HISS": 2.26, "HSE06, relaxed": 1.33}, {"member": "cell 1, site 90 (In3)", "note": "Its own metals are In4.", "r²SCAN": 1.21, "HSE06": 1.3, "DD-PBE0": 1.85, "HISS": 2.42, "HSE06, relaxed": 1.34}, {"member": "cell 2, site 110 (In3)", "r²SCAN": 2.42, "HSE06": 2.64, "DD-PBE0": 3.19, "HISS": 3.97, "HSE06, relaxed": 2.62}, {"member": "cell 2, site 152 (In4)", "r²SCAN": 2.24, "HSE06": 2.29, "DD-PBE0": 2.86, "HISS": 3.4, "HSE06, relaxed": 2.33}, {"member": "cell 2, site 161 (In4)", "r²SCAN": 2.81, "HSE06": 2.95, "DD-PBE0": 3.51, "HISS": 4.21, "HSE06, relaxed": 2.99}, {"member": "cell 2, site 78 (In3)", "r²SCAN": 1.99, "HSE06": 2.04, "DD-PBE0": 2.6, "HISS": 3.11, "HSE06, relaxed": 2.11}, {"member": "cell 3, site 100 (In3)", "r²SCAN": 2.62, "HSE06": 2.59, "DD-PBE0": 3.15, "HISS": 3.57, "HSE06, relaxed": 2.64}, {"member": "cell 3, site 153 (In4)", "r²SCAN": 1.5, "HSE06": 1.58, "DD-PBE0": 2.14, "HISS": 2.7, "HSE06, relaxed": 1.64}, {"member": "cell 3, site 165 (In3)", "r²SCAN": 1.55, "HSE06": 1.53, "DD-PBE0": 2.09, "HISS": 2.39, "HSE06, relaxed": 1.6}, {"member": "cell 3, site 75 (In4)", "r²SCAN": 1.22, "HSE06": 1.27, "DD-PBE0": 1.82, "HISS": 2.35, "HSE06, relaxed": 1.33}, {"member": "cell 4, site 104 (In4)", "r²SCAN": 2.43, "HSE06": 2.35, "DD-PBE0": 2.92, "HISS": 3.28, "HSE06, relaxed": 2.41}, {"member": "cell 4, site 116 (In4)", "r²SCAN": 2.98, "HSE06": 2.67, "DD-PBE0": 3.25, "HISS": 3.52}, {"member": "cell 4, site 143 (In3)", "r²SCAN": 1.57, "HSE06": 1.53, "DD-PBE0": 2.09, "HISS": 2.46, "HSE06, relaxed": 1.6}, {"member": "cell 4, site 148 (In4)", "note": "Its own metals are In3.", "r²SCAN": 1.17, "HSE06": 1.16, "DD-PBE0": 1.72, "HISS": 2.16, "HSE06, relaxed": 1.2}, {"member": "cell 5, site 125 (In4)", "note": "Its own metals are In3.", "r²SCAN": 1.66, "HSE06": 1.49, "DD-PBE0": 2.06, "HISS": 2.33, "HSE06, relaxed": 1.62}, {"member": "cell 5, site 128 (In4)", "note": "Its own metals are In3.", "r²SCAN": 1.25, "HSE06": 1.15, "DD-PBE0": 1.72, "HISS": 2.07, "HSE06, relaxed": 1.27}, {"member": "cell 5, site 153 (In4)", "r²SCAN": 1.19, "HSE06": 1.19, "DD-PBE0": 1.76, "HISS": 2.26, "HSE06, relaxed": 1.32}, {"member": "cell 5, site 174 (In3)", "r²SCAN": 1.22, "HSE06": 1.17, "DD-PBE0": 1.74, "HISS": 2.16, "HSE06, relaxed": 1.3}, {"member": "cell 6, site 127 (In3)", "r²SCAN": 2.04, "HSE06": 2.01, "DD-PBE0": 2.58, "HISS": 3.03, "HSE06, relaxed": 2.07}, {"member": "cell 6, site 162 (In4)", "note": "Its own metals are In3.", "r²SCAN": 1.3, "HSE06": 1.34, "DD-PBE0": 1.91, "HISS": 2.41, "HSE06, relaxed": 1.41}, {"member": "cell 6, site 176 (In4)", "r²SCAN": 1.87, "HSE06": 1.83, "DD-PBE0": 2.4, "HISS": 2.88, "HSE06, relaxed": 1.9}, {"member": "cell 6, site 78 (In4)", "note": "Its own metals are In3.", "r²SCAN": 2.29, "HSE06": 2.26, "DD-PBE0": 2.83, "HISS": 3.34, "HSE06, relaxed": 2.31}, {"member": "cell 7, site 129 (In4)", "r²SCAN": 1.47, "HSE06": 1.57, "DD-PBE0": 2.13, "HISS": 2.59, "HSE06, relaxed": 1.65}, {"member": "cell 7, site 157 (In3)", "r²SCAN": 0.83, "HSE06": 0.99, "DD-PBE0": 1.55, "HISS": 1.98, "HSE06, relaxed": 1.07}, {"member": "cell 7, site 78 (In4)", "r²SCAN": 2.3, "HSE06": 2.53, "DD-PBE0": 3.09, "HISS": 3.78, "HSE06, relaxed": 2.58}, {"member": "cell 7, site 91 (In4)", "r²SCAN": 2.83, "HSE06": 2.95, "DD-PBE0": 3.52, "HISS": 4.12, "HSE06, relaxed": 3.02}]}, {"quantity": "the formation energy at charge 0, in eV", "methods_and_checks": ["Plane-wave PAW DFT, in periodic amorphous cells of about 72 metal atoms that a learned potential quenched and r²SCAN relaxed. r²SCAN found the structures, and the hybrids are single points there. DD-PBE0 has 1/ε∞ of exact exchange, and HISS is a double range-separated hybrid. \"HSE06, relaxed\" is no single point, but has each structure converged again in HSE06. At each charge DFT relaxed starting structures about the site, and for a full shell that stayed there a learned potential proposed more. The lowest form at the site was taken, which needn't be the lowest in the cell. Where hops were searched, it then settled, step by step, into any lower minimum that it reaches with its electrons kept, either over less than 0.2 eV or, if that minimum is no hop away, by a way no higher than its lowest hop. Values are for the settled form unless they say otherwise. A vacancy lies at that O site of the perfect film which is left over when all O are matched to those by the least movement, so it can move while trapped electrons stay on some of the same metals. An ionised one often settles at another site, and its main level then includes that move. Annealing, which wasn't done, would let an ionised one find lower sites and the glass close up further about it, and so raise its levels. A formation energy has the Fermi level at the conduction edge, counts O from ½O₂ and H from ½H₂ at rest, and has Kumagai and Oba's correction for a charge's images. A level (q/q′) is the Fermi level at which those charges tie. Levels are counted from the same method's conduction edge in the perfect cell, with its atoms at rest, so a negative one is in the gap and a positive one in the band. A site that has no such form, as one that traps nothing, has no value. From each method's conduction edge, 29 levels lay on average 0.57 eV higher in r²SCAN than in the RPA with G₀W₀'s edge, and 0.40 higher in HSE06 (19 and 14% of G₀W₀'s gap). DD-PBE0's and HISS's differed from the RPA's by 2 and 5% of it (root mean squares), though their gaps are 17% wider. In a larger sample r²SCAN's offset from the RPA was about 60% greater in Ga₂O₃ than in In-rich films, and HSE06's 35% (from seven and eight levels), so both probably understate a fall in levels with Ga. Shallow forms may ionise in a larger cell, and are commonest in films with little Ga. We found no measured thermodynamic level or formation energy of this defect in an amorphous film, so those and their trends with composition are unchecked. In crystalline ZnO, each method makes the vacancy deep, with no stable +1 charge, as is observed. Its filled level's depth there was 32% (1.0 eV) less than its absorption peak's energy in HSE06, which misses our bar of 0.8 eV, and 9 to 11% less in DD-PBE0 and HISS. With no bar set, 53 neutral vacancies' filled levels in amorphous InGaZnO₄ were compared with the mean optical depths of states in two sorts of transistor, which were put down to vacancies only by comparison with DFT. On average HSE06's were 17 and 31% too shallow, DD-PBE0's 36 and 13% too deep, and HISS's within 15%. HSE06's gap of amorphous InGaZnO₄ is 21% under measured ones, and DD-PBE0's and HISS's are 8 to 9% over."], "members": [{"member": "cell 1, site 115 (In3)", "note": "Its defect led to a lower form of the cell.", "r²SCAN": 3.35, "HSE06": 3.1, "DD-PBE0": 3.1, "HISS": 3.47, "HSE06, relaxed": 3.1}, {"member": "cell 1, site 159 (In3)", "note": "Its trapped form is shallow in r²SCAN.", "r²SCAN": 3.23, "HSE06": 3.08, "DD-PBE0": 3.09, "HISS": 3.6}, {"member": "cell 2, site 110 (In3)", "r²SCAN": 3.3, "HSE06": 3.17, "DD-PBE0": 3.17, "HISS": 3.71, "HSE06, relaxed": 3.15}, {"member": "cell 2, site 152 (In4)", "note": "Its trapped form is shallow in r²SCAN.", "r²SCAN": 3.32, "HSE06": 3.08, "DD-PBE0": 3.09, "HISS": 3.58, "HSE06, relaxed": 3.06}, {"member": "cell 2, site 161 (In4)", "note": "Its trapped form is shallow in r²SCAN.", "r²SCAN": 3.56, "HSE06": 3.39, "DD-PBE0": 3.4, "HISS": 4.02, "HSE06, relaxed": 3.36}, {"member": "cell 2, site 78 (In3)", "note": "Its trapped form is shallow in r²SCAN.", "r²SCAN": 3.36, "HSE06": 3.11, "DD-PBE0": 3.13, "HISS": 3.6, "HSE06, relaxed": 3.12}, {"member": "cell 3, site 100 (In3)", "note": "Its trapped form is shallow in r²SCAN.", "r²SCAN": 3.72, "HSE06": 3.45, "DD-PBE0": 3.47, "HISS": 3.81, "HSE06, relaxed": 3.44}, {"member": "cell 3, site 165 (In3)", "note": "Its trapped form is shallow in r²SCAN.", "r²SCAN": 2.71, "HSE06": 2.6, "DD-PBE0": 2.65, "HISS": 3.18}, {"member": "cell 3, site 75 (In4)", "note": "Its trapped form is shallow in r²SCAN.", "r²SCAN": 2.76, "HSE06": 2.71, "DD-PBE0": 2.74, "HISS": 3.36, "HSE06, relaxed": 2.71}, {"member": "cell 4, site 104 (In4)", "note": "Its trapped form is shallow in r²SCAN.", "r²SCAN": 3.58, "HSE06": 3.37, "DD-PBE0": 3.39, "HISS": 3.92, "HSE06, relaxed": 3.34}, {"member": "cell 4, site 116 (In4)", "r²SCAN": 3.7, "HSE06": 3.17, "DD-PBE0": 3.2, "HISS": 3.34, "HSE06, relaxed": 3.15}, {"member": "cell 4, site 148 (In4)", "r²SCAN": 3.57, "HSE06": 3.32, "DD-PBE0": 3.33, "HISS": 3.79, "HSE06, relaxed": 3.32}, {"member": "cell 5, site 125 (In4)", "note": "Its trapped form is shallow in r²SCAN.", "r²SCAN": 3.3, "HSE06": 3.07, "DD-PBE0": 3.1, "HISS": 3.57, "HSE06, relaxed": 3.05}, {"member": "cell 6, site 127 (In3)", "r²SCAN": 2.77, "HSE06": 2.55, "DD-PBE0": 2.55, "HISS": 2.92}, {"member": "cell 6, site 162 (In4)", "note": "Its trapped form is shallow in r²SCAN.", "r²SCAN": 3.31, "HSE06": 3.09, "DD-PBE0": 3.1, "HISS": 3.59}, {"member": "cell 6, site 176 (In4)", "note": "Its trapped form is shallow in r²SCAN.", "r²SCAN": 3.92, "HSE06": 3.73, "DD-PBE0": 3.75, "HISS": 4.3}, {"member": "cell 6, site 78 (In4)", "r²SCAN": 3.56, "HSE06": 3.29, "DD-PBE0": 3.3, "HISS": 3.79, "HSE06, relaxed": 3.28}, {"member": "cell 7, site 129 (In4)", "note": "Its trapped form is shallow in r²SCAN.", "r²SCAN": 3.47, "HSE06": 3.22, "DD-PBE0": 3.23, "HISS": 3.68, "HSE06, relaxed": 3.22}, {"member": "cell 7, site 157 (In3)", "note": "Its trapped form is shallow in r²SCAN.", "r²SCAN": 3.83, "HSE06": 3.65, "DD-PBE0": 3.66, "HISS": 4.2, "HSE06, relaxed": 3.63}, {"member": "cell 7, site 78 (In4)", "note": "Its trapped form is shallow in r²SCAN.", "r²SCAN": 3.74, "HSE06": 3.79, "DD-PBE0": 3.79, "HISS": 4.55, "HSE06, relaxed": 3.76}, {"member": "cell 7, site 91 (In4)", "note": "Its trapped form is shallow in r²SCAN.", "r²SCAN": 3.76, "HSE06": 3.66, "DD-PBE0": 3.67, "HISS": 4.3, "HSE06, relaxed": 3.63}], "agreement": {"margin": 0.05, "all methods": {"on_each_member's_sign": {"agree": 21, "disagree": 0}, "on_each_pair's_order": {"agree": 154, "disagree": 20, "too_close_to_tell": 36}}, "HSE06 against r²SCAN": {"on_each_member's_sign": {"agree": 21, "disagree": 0}, "on_each_pair's_order": {"agree": 166, "disagree": 7, "too_close_to_tell": 37}, "mean_difference": -0.201, "mean_absolute_difference_as_percent_of_the_mean_size": 6.0, "mean_absolute_difference_in_changes_between_members_as_percent_of_their_mean_size": 29.7}, "DD-PBE0 against r²SCAN": {"on_each_member's_sign": {"agree": 21, "disagree": 0}, "on_each_pair's_order": {"agree": 167, "disagree": 6, "too_close_to_tell": 37}, "mean_difference": -0.186, "mean_absolute_difference_as_percent_of_the_mean_size": 5.6, "mean_absolute_difference_in_changes_between_members_as_percent_of_their_mean_size": 30.0}, "HISS against r²SCAN": {"on_each_member's_sign": {"agree": 21, "disagree": 0}, "on_each_pair's_order": {"agree": 154, "disagree": 20, "too_close_to_tell": 36}, "mean_difference": 0.308, "mean_absolute_difference_as_percent_of_the_mean_size": 10.0, "mean_absolute_difference_in_changes_between_members_as_percent_of_their_mean_size": 63.7}, "HSE06, relaxed against r²SCAN": {"on_each_member's_sign": {"agree": 16, "disagree": 0}, "on_each_pair's_order": {"agree": 90, "disagree": 6, "too_close_to_tell": 24}, "mean_difference": -0.223, "mean_absolute_difference_as_percent_of_the_mean_size": 6.4, "mean_absolute_difference_in_changes_between_members_as_percent_of_their_mean_size": 43.2}}}, {"quantity": "the barrier of the lowest hop found at charge +2 (the vacancy moves), in eV", "methods_and_checks": ["Plane-wave PAW DFT, in periodic amorphous cells of about 72 metal atoms that a learned potential quenched and r²SCAN relaxed. r²SCAN found the structures, and the hybrids are single points there. DD-PBE0 has 1/ε∞ of exact exchange, and HISS is a double range-separated hybrid. \"HSE06, relaxed\" is no single point, but has each structure converged again in HSE06. At each charge DFT relaxed starting structures about the site, and for a full shell that stayed there a learned potential proposed more. The lowest form at the site was taken, which needn't be the lowest in the cell. Where hops were searched, it then settled, step by step, into any lower minimum that it reaches with its electrons kept, either over less than 0.2 eV or, if that minimum is no hop away, by a way no higher than its lowest hop. Values are for the settled form unless they say otherwise. A vacancy lies at that O site of the perfect film which is left over when all O are matched to those by the least movement, so it can move while trapped electrons stay on some of the same metals. An ionised one often settles at another site, and its main level then includes that move. Annealing, which wasn't done, would let an ionised one find lower sites and the glass close up further about it, and so raise its levels. A hop moves an O or H by over 1.5 Å to another site, or changes what an H is bonded to. It keeps any trapped electrons at every minimum and saddle on its way, and in r²SCAN has a barrier back of at least 0.15 eV. Its barrier is r²SCAN's highest saddle over the start, with no zero-point energy or correction for images. Where it has several, those within 0.1 eV of that one were tested too, and some lower ones, as where its prefactor is large. Its rate adds the waiting time over any of them that lengthens the wait by a quarter or more in some method. An untested one may still be the slowest. A rate is along that one way, and counts no time in any minimum but the start. A hop's end may fall further. A single hop may be undone, so these aren't the activation energies of diffusion. A hop is a site's lowest of its sort in r²SCAN, even where the defect would sooner ionise. A site has no value where none of that sort was converged, and may have none where its search suggests a lower one, so those that have one needn't be typical. Nor has it one in a method in which the hop is shallow, with a filled level at its start or a counted saddle over the conduction edge or within 0.3 eV of it. Against the RPA at the same structures, 36 barriers of defects with H were on average 12% lower in r²SCAN, and 7 to 8% in HSE06 and DD-PBE0, while HISS's scattered by 12%. For 24 of bare vacancies, the root mean square difference was 5% in HSE06 and DD-PBE0, 10% in r²SCAN and 14% in HISS. Converged again in cells eight times as large, in r²SCAN at the lower cutoff, 61 barriers moved by 0.10 eV (root mean square; 12% of their mean), and most where the defect rearranges the film widely. Nine more had saddles whose filled level lay over r²SCAN's conduction edge or within 0.3 eV of it, and at least four of those ionised. Even with their electrons kept at the defect, the nine fell by 25% on average (17% in HSE06 at those structures), and two by over 75%. We found no measured barrier or rate that is known to be this defect's, so these values are unchecked. Models of films' anneals and transistors' drift that were built on like calculations have missed their tests against measurements."], "members": [{"member": "cell 1, site 115 (In3)", "note": "Its defect led to a lower form of the cell.", "r²SCAN": 0.28, "HSE06": 0.41, "DD-PBE0": 0.41, "HISS": 0.66, "HSE06, relaxed": 0.4}, {"member": "cell 1, site 159 (In3)", "note": "Its own metals are In4.", "HISS": 0.5}, {"member": "cell 1, site 163 (In4)", "note": "Its own metals are In3.", "r²SCAN": 0.67, "HSE06": 0.78, "DD-PBE0": 0.78, "HISS": 0.94}, {"member": "cell 1, site 90 (In3)", "note": "Its own metals are In4.", "r²SCAN": 0.43, "HSE06": 0.47, "DD-PBE0": 0.47, "HISS": 0.53, "HSE06, relaxed": 0.48}, {"member": "cell 2, site 110 (In3)", "r²SCAN": 0.91, "HSE06": 0.94, "DD-PBE0": 0.94, "HISS": 0.97, "HSE06, relaxed": 0.98}, {"member": "cell 2, site 152 (In4)", "r²SCAN": 0.38, "HSE06": 0.4, "DD-PBE0": 0.4, "HISS": 0.47, "HSE06, relaxed": 0.4}, {"member": "cell 2, site 161 (In4)", "r²SCAN": 0.37, "HSE06": 0.36, "DD-PBE0": 0.37, "HISS": 0.42, "HSE06, relaxed": 0.34}, {"member": "cell 2, site 78 (In3)", "r²SCAN": 0.57, "HSE06": 0.59, "DD-PBE0": 0.59, "HISS": 0.65, "HSE06, relaxed": 0.59}, {"member": "cell 3, site 100 (In3)", "r²SCAN": 0.52, "HSE06": 0.51, "DD-PBE0": 0.51, "HSE06, relaxed": 0.53}, {"member": "cell 3, site 153 (In4)", "r²SCAN": 0.56, "HSE06": 0.59, "DD-PBE0": 0.59, "HISS": 0.64, "HSE06, relaxed": 0.61}, {"member": "cell 3, site 165 (In3)", "r²SCAN": 0.7, "HSE06": 0.79, "DD-PBE0": 0.79, "HISS": 0.99, "HSE06, relaxed": 0.77}, {"member": "cell 3, site 75 (In4)", "r²SCAN": 0.87, "HSE06": 1.05, "DD-PBE0": 1.04, "HISS": 1.15, "HSE06, relaxed": 1.09}, {"member": "cell 4, site 104 (In4)", "r²SCAN": 0.35, "HSE06": 0.38, "DD-PBE0": 0.38, "HISS": 0.44, "HSE06, relaxed": 0.36}, {"member": "cell 4, site 116 (In4)", "r²SCAN": 0.22, "HSE06": 0.38, "DD-PBE0": 0.37, "HISS": 0.5}, {"member": "cell 4, site 143 (In3)", "r²SCAN": 0.18, "HSE06": 0.15, "DD-PBE0": 0.15, "HISS": 0.19, "HSE06, relaxed": 0.12}, {"member": "cell 4, site 148 (In4)", "note": "Its own metals are In3.", "r²SCAN": 0.6, "HSE06": 0.65, "DD-PBE0": 0.65, "HISS": 0.67, "HSE06, relaxed": 0.61}, {"member": "cell 5, site 125 (In4)", "note": "Its own metals are In3.", "r²SCAN": 0.67, "HSE06": 0.78, "DD-PBE0": 0.77, "HISS": 0.94, "HSE06, relaxed": 0.78}, {"member": "cell 5, site 128 (In4)", "note": "Its own metals are In3.", "r²SCAN": 0.47, "HSE06": 0.45, "DD-PBE0": 0.46, "HISS": 0.4, "HSE06, relaxed": 0.48}, {"member": "cell 5, site 153 (In4)", "r²SCAN": 0.76, "HSE06": 0.64, "DD-PBE0": 0.65, "HISS": 0.5}, {"member": "cell 5, site 174 (In3)", "r²SCAN": 0.75, "HSE06": 0.67, "DD-PBE0": 0.68, "HISS": 0.56, "HSE06, relaxed": 0.67}, {"member": "cell 6, site 127 (In3)", "r²SCAN": 0.58, "HSE06": 0.63, "DD-PBE0": 0.63, "HISS": 0.76, "HSE06, relaxed": 0.61}, {"member": "cell 6, site 162 (In4)", "note": "Its own metals are In3.", "r²SCAN": 0.79, "HSE06": 0.8, "DD-PBE0": 0.8, "HISS": 0.84, "HSE06, relaxed": 0.8}, {"member": "cell 6, site 176 (In4)", "r²SCAN": 0.42, "HSE06": 0.41, "DD-PBE0": 0.42, "HISS": 0.4, "HSE06, relaxed": 0.41}, {"member": "cell 6, site 78 (In4)", "note": "Its own metals are In3.", "r²SCAN": 0.22, "HSE06": 0.18, "DD-PBE0": 0.18, "HISS": 0.12, "HSE06, relaxed": 0.17}, {"member": "cell 7, site 129 (In4)", "r²SCAN": 0.76, "HSE06": 0.95, "DD-PBE0": 0.94, "HISS": 1.19, "HSE06, relaxed": 0.96}, {"member": "cell 7, site 157 (In3)", "r²SCAN": 1.41, "HSE06": 1.42, "DD-PBE0": 1.43, "HISS": 1.53, "HSE06, relaxed": 1.4}, {"member": "cell 7, site 78 (In4)", "r²SCAN": 0.21, "HSE06": 0.17, "DD-PBE0": 0.17, "HISS": 0.14, "HSE06, relaxed": 0.19}, {"member": "cell 7, site 91 (In4)", "r²SCAN": 0.35, "HSE06": 0.33, "DD-PBE0": 0.33, "HISS": 0.31, "HSE06, relaxed": 0.33}]}, {"quantity": "the barrier of the lowest hop found at charge 0 (the vacancy moves), in eV", "methods_and_checks": ["Plane-wave PAW DFT, in periodic amorphous cells of about 72 metal atoms that a learned potential quenched and r²SCAN relaxed. r²SCAN found the structures, and the hybrids are single points there. DD-PBE0 has 1/ε∞ of exact exchange, and HISS is a double range-separated hybrid. \"HSE06, relaxed\" is no single point, but has each structure converged again in HSE06. At each charge DFT relaxed starting structures about the site, and for a full shell that stayed there a learned potential proposed more. The lowest form at the site was taken, which needn't be the lowest in the cell. Where hops were searched, it then settled, step by step, into any lower minimum that it reaches with its electrons kept, either over less than 0.2 eV or, if that minimum is no hop away, by a way no higher than its lowest hop. Values are for the settled form unless they say otherwise. A vacancy lies at that O site of the perfect film which is left over when all O are matched to those by the least movement, so it can move while trapped electrons stay on some of the same metals. An ionised one often settles at another site, and its main level then includes that move. Annealing, which wasn't done, would let an ionised one find lower sites and the glass close up further about it, and so raise its levels. A hop moves an O or H by over 1.5 Å to another site, or changes what an H is bonded to. It keeps any trapped electrons at every minimum and saddle on its way, and in r²SCAN has a barrier back of at least 0.15 eV. Its barrier is r²SCAN's highest saddle over the start, with no zero-point energy or correction for images. Where it has several, those within 0.1 eV of that one were tested too, and some lower ones, as where its prefactor is large. Its rate adds the waiting time over any of them that lengthens the wait by a quarter or more in some method. An untested one may still be the slowest. A rate is along that one way, and counts no time in any minimum but the start. A hop's end may fall further. A single hop may be undone, so these aren't the activation energies of diffusion. A hop is a site's lowest of its sort in r²SCAN, even where the defect would sooner ionise. A site has no value where none of that sort was converged, and may have none where its search suggests a lower one, so those that have one needn't be typical. Nor has it one in a method in which the hop is shallow, with a filled level at its start or a counted saddle over the conduction edge or within 0.3 eV of it. Against the RPA at the same structures, 36 barriers of defects with H were on average 12% lower in r²SCAN, and 7 to 8% in HSE06 and DD-PBE0, while HISS's scattered by 12%. For 24 of bare vacancies, the root mean square difference was 5% in HSE06 and DD-PBE0, 10% in r²SCAN and 14% in HISS. Converged again in cells eight times as large, in r²SCAN at the lower cutoff, 61 barriers moved by 0.10 eV (root mean square; 12% of their mean), and most where the defect rearranges the film widely. Nine more had saddles whose filled level lay over r²SCAN's conduction edge or within 0.3 eV of it, and at least four of those ionised. Even with their electrons kept at the defect, the nine fell by 25% on average (17% in HSE06 at those structures), and two by over 75%. We found no measured barrier or rate that is known to be this defect's, so these values are unchecked. Models of films' anneals and transistors' drift that were built on like calculations have missed their tests against measurements."], "members": [{"member": "cell 1, site 115 (In3)", "note": "Its defect led to a lower form of the cell. In r²SCAN it would probably ionise first.", "HSE06": 1.92, "DD-PBE0": 1.93, "HISS": 2.25, "HSE06, relaxed": 1.88}, {"member": "cell 2, site 110 (In3)", "note": "In r²SCAN it would probably ionise first.", "HSE06": 2.76, "DD-PBE0": 2.77, "HISS": 2.94, "HSE06, relaxed": 2.76}, {"member": "cell 2, site 161 (In4)", "note": "In r²SCAN it would probably ionise first.", "DD-PBE0": 1.22}, {"member": "cell 3, site 75 (In4)", "note": "In r²SCAN it would probably ionise first.", "DD-PBE0": 0.99, "HISS": 1.05, "HSE06, relaxed": 1.01}], "agreement": {"margin": 0.05, "all methods": {"on_each_member's_sign": {"agree": 3, "disagree": 0}, "on_each_pair's_order": {"agree": 3, "disagree": 0}}, "HISS against DD-PBE0": {"on_each_member's_sign": {"agree": 3, "disagree": 0}, "on_each_pair's_order": {"agree": 3, "disagree": 0}, "mean_difference": 0.183, "mean_absolute_difference_as_percent_of_the_mean_size": 9.7, "mean_absolute_difference_in_changes_between_members_as_percent_of_their_mean_size": 14.6}, "HSE06, relaxed against DD-PBE0": {"on_each_member's_sign": {"agree": 3, "disagree": 0}, "on_each_pair's_order": {"agree": 3, "disagree": 0}, "mean_difference": -0.0133, "mean_absolute_difference_as_percent_of_the_mean_size": 1.4, "mean_absolute_difference_in_changes_between_members_as_percent_of_their_mean_size": 3.9}, "HSE06 against DD-PBE0": {"on_each_member's_sign": {"agree": 2, "disagree": 0}, "on_each_pair's_order": {"agree": 1, "disagree": 0}, "mean_difference": -0.01, "mean_absolute_difference_as_percent_of_the_mean_size": 0.4, "mean_absolute_difference_in_changes_between_members_as_percent_of_their_mean_size": 0.0}}}]}